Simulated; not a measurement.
{"formula": "Ta2O5", "space_group": "Cmcm", "property": "dielectric response", "method": {"name": "r²SCAN perturbation theory, at 0 K", "program": "dft", "known_error": "In our tests against measurements, in r²SCAN, electronic permittivities under 5, in transition metals' compounds, were typically 10% off (4 crystals), and static ones under 20 were 4% off (85, mostly measured at room temperature)."}, "notes": ["The indices and the reflectance, at normal incidence, hold well below the gap and above the vibrations, and the polarisability is by Clausius and Mossotti's relation. A single permittivity is a mean over directions, and the single index and the reflectance follow from the mean electronic permittivity. The principal indices are listed lowest first, and the birefringence is their spread.", "Tensors have x along a and y in the plane of a and b, and a Born tensor is that of the atom at its site's listed position, with a row for each direction of the field. An element's sites are numbered in the structure's order.", "The listed frequencies are harmonic, at Γ and transverse, with each degenerate set given once. Stability away from Γ wasn't calculated.", "The values leave out spin–orbit coupling.", "The remaining notes are on the crystal's structure and ground state.", "In a wide-gap oxide of Ti, V, Nb, Ta, Mo or W, the gap in r²SCAN is typically 0 to 15% below the measured edge of absorption, by our tests."], "caution": "The crystal's structure or ground state is in some doubt; see the notes after the results.", "structure": {"cell": {"a": 3.805, "b": 10.021, "c": 10.308}, "sites": [["Ta", "8f", 0, 0.1319, 0.0731], ["O", "4c", 0, 0.1904, 0.25], ["O", "8f", 0, 0.0465, 0.6108], ["O", "8f", 0, 0.3206, 0.5438]], "relaxed_in": "r²SCAN", "starting_structure": "a calculated one from the Alexandria database"}, "values": {"static_permittivity": 14.8, "electronic_permittivity": 4.09, "ionic_permittivity": 10.7, "refractive_index": 2.02, "principal_refractive_indices": [1.991, 2.031, 2.042], "birefringence": 0.051, "reflectance_below_the_gap": 0.114, "electronic_polarisability_Å3_per_formula_unit": 11.9, "static_permittivity_tensor": [[15.4, 0, 0], [0, 12.1, 0], [0, 0, 16.7]], "electronic_permittivity_tensor": [[4.12, 0, 0], [0, 3.97, 0], [0, 0, 4.17]], "born_charges_e": [{"site": "Ta", "mean": 6.08, "tensor": [[6.33, 0, 0], [0, 5.73, 0.46], [0, 1.4, 6.19]]}, {"site": "O1", "mean": -2.79, "tensor": [[-1.11, 0, 0], [0, -1.11, 0], [0, 0, -6.14]]}, {"site": "O2", "mean": -1.9, "tensor": [[-0.9, 0, 0], [0, -3.01, 0.74], [0, 1.05, -1.8]]}, {"site": "O3", "mean": -2.79, "tensor": [[-4.87, 0, 0], [0, -2.17, -0.69], [0, -0.49, -1.32]]}], "infrared_active_frequencies_cm-1": [40, 134, 235, 259, 286, 308, 331, 354, 440, 440, 533, 592, 663, 796, 857], "permittivity_that_each_adds": [0.19, 0.09, 1.73, 2.16, 0.38, 1.25, 1.17, 0.16, 0.01, 1.34, 1.66, 0.01, 0.23, 0.21, 0.1], "other_optical_frequencies_cm-1": [43, 91, 98, 123, 135, 166, 175, 196, 197, 262, 270, 275, 281, 415, 484, 489, 528, 538, 552, 685, 687, 764, 779, 904], "highest_polar_longitudinal_frequency_cm-1": 931}, "measured": ["Measured on Ta2O5 (phase not stated): electronic permittivity 4.84 (from refractive index squared).", "Measured on Ta2O5 (phase not stated): electronic permittivity 4.84 (refractive index squared).", "Measured on Ta2O5 (phase not stated): refractive index 2.24 (single crystal, at 514.5 nm).", "Measured on Ta2O5 (phase not stated): refractive index 2.28 (at 400 nm).", "Measured on Ta2O5 (phase not stated): static permittivity 25 (bulk material).", "Measured on Ta2O5 (amorphous): static permittivity 25."], "ground_state": {"method": "r²SCAN", "program": "dft", "energy_above_hull_meV_per_atom": 79, "magnetic_order": "none"}, "notes_on_the_results": {"notes": ["Of the 10.7 that the ions add to the mean permittivity, 2.16 comes from the vibration at 259 cm⁻¹ (kinetic energy 86% O and 14% Ta), 1.73 from that at 235 cm⁻¹ (91% O) and 1.66 from that at 533 cm⁻¹ (96% O). The lowest vibration that adds 0.1 or more is at 40 cm⁻¹ (86% Ta and 14% O), and adds 0.19. The polar vibrations' mean frequency, weighted by what each adds and taken over inverse squares, is 215 cm⁻¹.", "The lowest optical vibration's kinetic energy is 86% Ta and 14% O, and the highest one's 97% O.", "The structure's symmetry forbids piezoelectricity.", "The remaining notes are on the crystal's structure and ground state.", "The crystal lies 79 meV per atom above another structure of this formula, one built by analogy with a form of Nb₂O₅, in space group C2/c.", "Another structure of this formula, one from the Materials Project in space group C2/m, lies 65 meV per atom below the crystal."]}, "run_times": {"this_property": ["r²SCAN DFPT Γ-point phonons, permittivity and Born charges with their ground state (14 atoms, 48 k-points, further k-points of its own for the field's response): 31 s on 16 vCPUs (AMD EPYC)."]}}